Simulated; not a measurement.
{"formula": "Co2Ni2Pt", "space_group": "C2/m", "property": "magnetic moments under pressure", "method": {"name": "r²SCAN, from cells of slightly less and more volume with the shape and atoms relaxed, at 0 K", "program": "dft", "known_error": "In our tests of r²SCAN on three strongly magnetic metals, the net moment's fall with pressure was within 12% of the measured one in two of them, but three times too small in YFe₂, and in 29 crystals whose d ln m/d ln V was 1 or more, another meta-GGA found no magnetic order in half, and typically differed by a factor of two in the rest."}, "notes": ["The values leave out spin–orbit coupling.", "The remaining notes are on the crystal's structure and ground state.", "r²SCAN puts the magnetic metals Cr, Fe and Co too low in energy beside many of their compounds, so one that has been made can seem unstable, most of all where that element is among its competing phases.", "r²SCAN can give a metal moments that are too large, or that the real one lacks, and can choose the wrong order."], "values": {"log_moment_slope_with_log_volume": 0.48, "hydrostatic_bulk_modulus_GPa": 215}, "structure": {"cell": {"a": 7.899, "b": 3.645, "c": 5.587, "beta": 133.14}, "sites": [["Co", "4i", 0.1934, 0, 0.596], ["Ni", "4i", 0.4039, 0, 0.2096], ["Pt", "2a", 0, 0, 0]], "relaxed_in": "r²SCAN", "starting_structure": "a calculated one from the Alexandria database"}, "ground_state": {"method": "r²SCAN", "program": "dft", "energy_above_hull_meV_per_atom": 37, "magnetic_order": "ferromagnetic"}, "notes_on_the_results": {"notes": ["With 2% less and more volume (steps of 0.02 in ln V), and the shape and atoms relaxed, in the same magnetic order, the pressure changes by +4.52 and −4.07 GPa, which is a bulk modulus of 215 GPa. Each 1% of volume changes a by 0.24%, b by 0.43% and c by 0.19%, and the angles too.", "The integral of the spin density's size, which is 1.35 μB per atom, changes by −1.00% when squeezed and by +0.93% when stretched, so d ln m/d ln V is 0.48. The net moment changes by −0.054 and +0.051 μB per formula unit."]}, "run_times": {"this_property": ["r²SCAN relaxation in a fixed cell, 9 runs (5 atoms, 1,568 k-points, spin-polarised): from 20 s to 58 s (both of those: 2 steps) on 16 vCPUs, summing to 5.1 min."]}}